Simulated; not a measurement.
{"formula": "AgZn2AlO4", "space_group": "I-42m", "property": "refractive index and optical absorption", "method": {"name": "r²SCAN by independent particles, moved to HSE06's gap, without excitons, local fields, phonons or spin–orbit coupling", "program": "dft", "known_error": "In our tests on 54 crystals with direct gaps over 1.2 eV, it missed the refractive index measured below the gap by 3% on average, while Abbe numbers were about a quarter too high, and absorption near the edge was often only half the measured."}, "notes": ["The onsets share the error of HSE06's gap. In our tests on 80 compounds of Cu or Ag, HSE06 missed the measured gap by 0.35 eV on average, and was usually too narrow.", "The remaining notes are on the crystal's structure and ground state.", "r²SCAN puts Cu's and Ag's filled d levels too high, so such a compound's gap is typically 0.8 to 1.5 eV too narrow, and can close."], "caution": "Some of these results are doubtful; see the notes after them.", "values": {"refractive_index_at_long_wavelengths": 1.93, "electronic_permittivity": 3.72, "refractive_index_at_589_nm": 2.01, "refractive_index_at_589_nm_by_polarisation": {"across c": 2.02, "along c": 2.0}, "birefringence_at_long_wavelengths": 0.029, "birefringence_at_589_nm": 0.019, "abbe_number": null, "onset_of_direct_absorption_at_1_per_μm_eV": 2.47, "onset_above_band_gap_eV": 0.55, "onset_of_direct_absorption_at_10_per_μm_eV": 4.2, "direct_absorption_at_589_nm_per_μm": 0, "efficiency_of_an_ideal_solar_cell_0.5_μm_thick_by_direct_absorption_percent": 9.2}, "structure": {"cell": {"a": 4.816, "c": 8.355}, "sites": [["Ag", "2a", 0, 0, 0], ["Zn", "4d", 0, 0.5, 0.25], ["Al", "2b", 0, 0, 0.5], ["O", "8i", 0.2025, 0.2025, 0.3679]], "relaxed_in": "r²SCAN", "starting_structure": "a calculated one from the Alexandria database"}, "ground_state": {"method": "r²SCAN", "program": "dft", "energy_above_hull_meV_per_atom": 91, "magnetic_order": "none"}, "notes_on_the_results": {"notes": ["Every transition is moved up by 1.22 eV, which makes the least direct gap 2.43 eV, as in HSE06. The band gap in HSE06 is 1.92 eV, and without phonons nothing is absorbed between the two.", "The transition across r²SCAN's least direct gap, at Γ, is weak: its Kane energy 2|p|²/m is 0.66 eV, as a mean over polarisations (0.00 across c and 2.0 along c). The first transition at that point whose mean Kane energy is 1 eV or more lies 0.29 eV higher.", "Some polarisation reaches 1 per μm at 2.43 eV, and at 2.68 eV all of them do, a spread of 0.24 eV. By axis, it is first reached at 2.68 eV across c and 2.43 eV along c.", "The mean index rises by 0.1127 from 656 to 486 nm, for an Abbe number of 9.0, which doesn't count, since the crystal absorbs at or near those wavelengths.", "Sunlight (AM1.5G) offers 16.5 mA/cm² above the band gap of 1.92 eV, of which a film 500 nm thick on a mirror, with no reflection at its front, absorbs 6.3 by direct transitions. With only the radiative loss of a perfect absorber with that gap, a film's efficiency would be 9.2%. With so indirect a gap a real film also absorbs with a phonon's help, as silicon does, and could be far more efficient. That is as uncertain as the absorption near the edge.", "The shift exceeds the gap that it corrects, so the strength of the absorption near the edge is uncertain."]}, "run_times": {"this_property": ["HSE06 single point with band energies (8 atoms, 6×6×6 k-mesh, bands at 1 k-point): 16 s on 16 vCPUs (AMD EPYC).", "r²SCAN single point with independent-particle optics, 2 runs (8 atoms, 300 k-points): 9 s (1 k-point for the optics, 11 empty bands) and 98 s (23 empty bands) on 4 vCPUs (AMD EPYC).", "Together these used 11 vCPU-minutes."]}}